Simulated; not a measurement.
{"formula": "ScCu4In", "space_group": "F-43m", "property": "optical response and colour of a metal", "method": {"name": "r²SCAN", "program": "dft", "known_error": "In our tests on 21 metals, its reflectance near 633 nm missed the measured one by 4 percentage points in the median, but by 19 to 28 in copper, TiN and AuAl₂, and in an earlier test by 38 in VN."}, "notes": ["The spectrum is that of independent particles, without local fields or spin–orbit coupling. The free electrons' damping isn't calculated, but taken as 0.1 eV. The transitions between bands are smeared by 0.1 eV, and their lifetimes, which would smooth peaks and dips, are left out.", "A reflectance is a flat surface's at normal incidence, and the colour is that of its mirror reflection in daylight. They and ε are means over polarisations. The film is free-standing and has that mean ε, and the sunlight is AM1.5G. The sphere is far smaller than the wavelength, and a value for a range is a mean over photon energy. The dip is the lowest clear local minimum from 390 to 750 nm, and its place is only rough.", "r²SCAN puts the filled d bands of Cu too high, so any transitions from them begin too low, in a true metal by some tenths of an eV."], "caution": "Some of these results are doubtful; see the notes after them.", "structure": {"cell": {"a": 7.014}, "sites": [["Sc", "4a", 0, 0, 0], ["Cu", "16e", 0.6251, 0.6251, 0.6251], ["In", "4c", 0.25, 0.25, 0.25]], "relaxed_in": "r²SCAN", "starting_structure": "a calculated one from the Materials Project"}, "values": {"unscreened_plasma_energy_of_free_electrons_eV": null, "lowest_plasmon_eV": null, "interband_onset_eV": 0.65, "reflectance_percent": {"450 nm": 58, "550 nm": 68, "633 nm": 76, "650 nm": 76}, "permittivity_at_633_nm": {"ε1": -23, "ε2": 29}, "dip_in_reflectance": {"wavelength_nm": 410, "reflectance_percent": 51}, "interband_ε2": {"0.5 eV": 0.01, "0.75 eV": 8.9, "1 eV": 47, "1.25 eV": 91, "1.5 eV": 75, "2 eV": 26, "3 eV": 12, "5 eV": 9.1}, "plasmonic_quality_−ε1/ε2_at_633_nm": 0.8, "colour_CIELAB": {"L*": 87, "a*": 1, "b*": 9, "C*": 9}, "sunlight_absorbed_by_an_opaque_piece_percent": 32, "daylight_through_a_10_nm_film_percent": 19, "absorption_of_a_small_sphere_in_water_um2_per_um3": {"400 to 700 nm": 15, "700 to 1350 nm": 1.7}, "mean_interband_ε2_from_800_to_2500_nm": 48}, "ground_state": {"method": "r²SCAN", "program": "dft", "energy_above_hull_meV_per_atom": 0, "magnetic_order": "none"}, "notes_on_the_results": {"notes": ["In this method it is a semimetal, whose few free carriers depend on how the Fermi level is smeared. Their plasma energy comes out about 1.4 eV, which is too rough to count as a value, and the plasmon gets none either.", "Up to 8 eV, the mean ε₂ of the transitions between bands has a local peak of 91 at 1.3 eV. It first reaches 1 at 0.65 eV.", "The absorption of a small sphere of it in water has no strong, clear peak between 0.5 and 5 eV, but rises to 58 μm² per μm³ by 5 eV. The sphere's plasmon needs ε₁ near −3.5 and a small ε₂."]}, "run_times": {"this_property": ["r²SCAN single point with independent-particle optics (6 atoms, 9×9×9 k-mesh, 33 empty bands): 2.3 min on 4 vCPUs (AMD EPYC)."]}}